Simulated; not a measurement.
{"step": "CH3CH(CH3)OH* → CH3C(CH3)OH* + H*", "covered_by": "PhEt*, 2 in the cell, or 1.3 a nm²", "abbreviations": {"PhEt": "ethylbenzene, C8H10"}, "face": "Ru(0001)", "about": "Part of a network of reactions for the thermal atomic layer deposition of Ru on itself. The slab was cut from the crystal at rev-vdW-DF2's lattice (a = 2.711, c = 4.276 Å), and is 6.4 Å thick, with its lowest 50% of atoms held. In rev-vdW-DF2's tests of this slab with Cl, CO and an adatom, a finer k-mesh than the energies' moved an energy of adsorption by up to 0.01 eV (0.5%), a wider cell (where the site was the same) by 0.01 eV (0.6%), and more held layers by 0.07 eV (3.3%), where the percentages are of those energies' mean size.", "method": "Plane-wave PAW DFT in our DFT code. rev-vdW-DF2 made the structures and vibrations, from starts that learned potentials proposed, and r²SCAN+rVV10, optB88-vdW and RPBE are single points on those structures. optB88-vdW is close kin to rev-vdW-DF2, so their agreement shows little. RPBE has no dispersion, so it binds large fragments too weakly, to the slab and to each other. A star marks what is adsorbed. Energies are electronic, with no zero-point energy unless they say so. PET-MAD ran with D3 dispersion. The slab is Ru100, with its lowest 50 atoms held, in a cell of 1.59 nm² by 25 Å, with a dipole correction. Its k-mesh is 2×2 shifted for structures and 3×3 shifted for energies, which are extrapolated from a Gaussian smearing of 0.2 eV. Each energy had a search for lower electronic states. rev-vdW-DF2's also tested for a magnet, and the other methods have spin only where it found one. In a bond or a structure the slab's atoms are marked (s) and the layer's (l), and z is from the slab's highest atom under the layer alone. Atoms count as bonded within 1.22 times the sum of their covalent radii plus 0.1 Å, and hollows of different stacking aren't told apart. Wavenumbers are with the slab held still, so by the reduced mass the stretch of a bond to one of its atoms is too low, by up to about half where that atom is much the lighter. The layer is held still too, so the stretch of a heavy atom's bond to one of its light atoms can be several times too low. The layer's copies are spectators, and whatever the equation names is added to them. Every structure has that same count, which stay whole on the slab but are arranged anew, and its energy is taken against the layer alone, as its own search arranged it, which needn't be the lowest way. What is added can squeeze the spectators into the rest of a small cell, which can cost more than on a wide face at this coverage. Only a metal atom that is added, bare or in a complex, may bond to spectators, and not if one of its ligands is their like. Any other bond to one counts as another species, and so as another step. Whether such a layer would form, or last at a process's temperature, isn't tested here. Each reactant and product is at its lowest found, in a cell of its own with the whole layer.", "the_layer_alone_in_rev-vdW-DF2": {"copies_by_their_bonds": {"C to 1 Ru (×5)": 2}}, "search": "The learned potential PET-MAD began 18 scans and 40 guesses with the bonds half made, tried tops in 112 further arrangements of the spectators, and refined the lowest. DFT tried 3 of its lowest paths, and a lower one may exist. Moves between sites, of the spectators too, are taken to be faster than the step.", "known_errors": ["Against 15 barriers of small molecules on Ru, Rh, Ir and NiAl, derived from measurements (three are those of functionals that match molecular beams, one of them RPBE), the mean absolute error was 0.41 eV (46% of the mean size) in rev-vdW-DF2, 0.50 (55%) in r²SCAN+rVV10, 0.35 (39%) in optB88-vdW and 0.16 (18%) in RPBE. On average rev-vdW-DF2 put the 7 from the gas 0.56 eV (77%) too low, the 5 splittings on the surface 0.29 eV (31%) too low and the 3 recombinations 0.28 eV (22%) too high. In rev-vdW-DF2, 29 differences between them of over 0.2 eV (0.87 on average) were 58% off, and 86% had the right sign. So rev-vdW-DF2 missed our pass mark (0.2 eV and 25%, with differences under 50% off and 85% right in sign). RPBE met it. Trends between faces are barely tested. No measured case had a halogen, a precursor or a large ligand, or was on Mo or a silicide.", "That check is of clean faces. Among spectators only two values were checked, water's binding among O on Ru and CO's barrier to burning among O on Rh (with 0.44 of a layer, against the measured 0.5), and the mean absolute error was 0.18 eV (20% of the mean size) in rev-vdW-DF2, 0.33 (37%) in r²SCAN+rVV10, 0.18 (21%) in optB88-vdW and 0.27 (30%) in RPBE. These are too few for a pass.", "A lower arrangement may exist. A fragment that is no step's reactant has seldom had such a start.", "Of 161 random states and tops on covered faces, a search twice as long from another seed found one lower by over 0.1 eV for 29 (18%), by 1.12 eV at most, and only a higher one for 25. It found one for 1 of the 2 that had none.", "In 14 random cases with no spin in the narrower cells, VASP's r²SCAN+rVV10 gave the saddles' heights over their two ends within 0.008 eV of this program's on average (1.0% of their mean size), and 0.04 eV at worst."], "outcome": "The top is a saddle that was converged on DFT's forces, with a negative curvature along its mode. DFT relaxations from its two sides gave the structures before and after it. Those could stop at 0.05 eV/Å, so either may be a shelf and no true minimum.", "top_above_the_reactants_eV": {"covered": {"rev-vdW-DF2": 0.76, "r²SCAN+rVV10": 0.72, "optB88-vdW": 0.88, "RPBE": 1.12, "range": "0.40 eV, 46% of their mean size (0.16 eV without RPBE)"}, "clean": {"rev-vdW-DF2": 0.81, "r²SCAN+rVV10": 0.78, "optB88-vdW": 0.92, "RPBE": 1.16}}, "top_above_the_free_molecule_eV": {"covered": {"rev-vdW-DF2": -0.02, "r²SCAN+rVV10": -0.22, "optB88-vdW": -0.01, "RPBE": 1.3, "range": "1.52 eV, 392% of their mean size (0.21 eV without RPBE)", "signs": "differ, but only by RPBE's"}, "clean": {"rev-vdW-DF2": -0.1, "r²SCAN+rVV10": -0.32, "optB88-vdW": -0.05, "RPBE": 1.14}}, "rise_of_the_top_from_the_clean_face_eV": {"rev-vdW-DF2": 0.08, "r²SCAN+rVV10": 0.11, "optB88-vdW": 0.03, "RPBE": 0.16, "range": "0.13 eV, of values near zero (0.08 eV without RPBE)", "signs": "too near zero to tell"}, "rates": {"about": "By transition-state theory, at kT/h over the highest in free energy of the top and the two sides, with no tunnelling, diffusion or count of equivalent paths. Where two fragments meet, a constant is per site, and is to be multiplied by both coverages. The adsorbate's atoms vibrate harmonically on a rigid slab, with imaginary modes and those under 50 cm⁻¹ raised to that, which understates the entropy of what is loosely bound. They leave out the layer's own vibrations and the entropy of its arrangements. The products apart have no energy here, so no rise to them is counted.", "°C": [200, 300, 400], "forward": {"rev-vdW-DF2_zero_point_change_to_the_top_eV": -0.17, "rev-vdW-DF2_prefactor_over_the_top_at_300_°C_per_s": "1.1e+12", "log10_rate_constant_per_s": {"rev-vdW-DF2": [5.7, 6.8, 7.7], "r²SCAN+rVV10": [6.2, 7.3, 8.0], "optB88-vdW": [4.5, 5.8, 6.8], "RPBE": [1.9, 3.7, 5.0], "range": [4.3, 3.6, 3.0], "range_without_RPBE": [1.7, 1.5, 1.2]}}, "from_the_gas": {"about": "Of an ideal gas that is trapped at every collision, and then either leaves or takes this step, on 15 sites a nm². It assumes a free way to where the path begins, which may be a ready hole in the layer, so the real chance may be orders of magnitude lower.", "collisions_per_site_and_s_at_10_Pa": [10000.0, 9500.0, 8700.0], "log10_chance_per_collision_if_the_way_in_is_free": {"rev-vdW-DF2": [-3.0, -3.1, -3.2], "r²SCAN+rVV10": [-0.9, -1.4, -1.7], "optB88-vdW": [-3.1, -3.2, -3.2], "RPBE": [-17.1, -14.8, -13.1], "range": [16.2, 13.4, 11.4], "range_without_RPBE": [2.2, 1.8, 1.5]}}}, "in_rev-vdW-DF2": {"apart": {"CH3CH(CH3)OH*": "O to 1 Ru", "H*": "H to 3 Ru"}, "along_the_path": {"before": {"eV_against_the_top_on_the_structures_mesh": -0.77, "parting_C5–H6_Å": 1.12, "bonded": "no bond to the slab"}, "top": {"eV_against_the_top_on_the_structures_mesh": 0.0, "parting_C5–H6_Å": 1.47, "bonded": "C to 1 Ru; H to 1 Ru; O to 1 Ru"}, "after": {"eV_against_the_top_on_the_structures_mesh": -0.89, "parting_C5–H6_Å": 2.56, "bonded": "C to 1 Ru; H to 3 Ru; O to 1 Ru"}}, "at_the_top": {"bonds_to_the_slab_Å": {"C5–Ru(s)": [2.4], "H6–Ru(s)": [1.65], "O11–Ru(s)": [2.31]}, "own_bonds_Å": {"C1–C5": 1.52, "C5–C7": 1.52, "C5–O11": 1.48}, "bader_charge_e": -0.14, "bader_charges_e": {"C1": 0.02, "C5": 0.29, "C7": 0.01, "O11": -1.02}, "work_function_eV": {"the_layer_alone": 3.92, "with_it": 3.64}, "wavenumbers_cm-1": "823i 59 86 106 123 231 250 261 313 389 427 518 528 559 703 877 913 984 1066 1078 1114 1271 1342 1359 1394 1408 1422 1432 1954 2849 2908 2941 2974 3003 3007 3271", "to_the_nearest_spectators_Å": ["O11–H(l) 2.49", "H12–H(l) 2.84"], "structure_Å": "C1 0.00 0.00 3.00; H2 0.46 0.78 2.37; H3 -1.05 0.29 3.16; H4 0.53 -0.02 3.98; C5 0.08 -1.37 2.35; H6 -1.14 -1.30 1.54; C7 -0.45 -2.47 3.25; H8 -0.37 -3.45 2.75; H9 0.13 -2.49 4.20; H10 -1.51 -2.30 3.48; O11 1.53 -1.60 2.16; H12 1.66 -2.58 2.06; Ru(s) -0.50 -1.41 0.02; Ru(s) 2.16 -1.41 -0.06; H(l) 2.82 0.50 2.52; H(l) 4.05 -4.10 2.32"}}, "notes": ["Some of the clean face's values are from a cell of another width.", "In RPBE the reactant lies above the free molecule at this structure, so barriers and rates from that state mean little there."], "doubts": ["The barrier to getting through the layer from the gas has no estimate here, and may be what limits this step."], "run_times": ["a search for a fragment's layers with the learned potential PET-MAD (208 atoms): 3,954 s on 16 vCPUs (AMD EPYC).", "anneals by molecular dynamics, and relaxations with a learned potential, and not DFT (136 atoms): 114 s on one shared H100.", "relaxations with a learned potential, and not DFT (136 atoms): 2 s on one shared H100.", "rev-vdW-DF2 relaxation of a slab in our DFT code, 4 runs (136 atoms): 252 to 344 s each on 16 vCPUs (AMD EPYC).", "rev-vdW-DF2 single point on a slab in our DFT code, with a search for lower electronic states, 3 runs (136 to 148 atoms): 80 to 1,400 s each on 16 vCPUs (AMD EPYC, Intel Xeon).", "a search for a fragment's poses with the learned potential PET-MAD (112 atoms): 652 s on 16 vCPUs (Intel Xeon).", "a search for a step's saddles with the learned potential PET-MAD, 2 runs (112 to 148 atoms): 1,329 to 2,663 s each on 16 vCPUs (AMD EPYC, Intel Xeon).", "a search for a fragment's poses among spectators with the learned potential PET-MAD (148 atoms): 845 s on 16 vCPUs (AMD EPYC).", "rev-vdW-DF2 search for a saddle and its ends in our DFT code, with the learned potential PET-MAD choosing the steps (148 atoms): 3,233 s on 16 vCPUs (Intel Xeon).", "r²SCAN+rVV10 single point on a slab in our DFT code, with a search for lower electronic states, 2 runs (136 to 148 atoms): 437 to 550 s each on 16 vCPUs (AMD EPYC, Intel Xeon).", "optB88-vdW single point on a slab in our DFT code, with a search for lower electronic states, 2 runs (136 to 148 atoms): 120 to 148 s each on 16 vCPUs (AMD EPYC, Intel Xeon).", "RPBE single point on a slab in our DFT code, with a search for lower electronic states, 2 runs (136 to 148 atoms): 109 to 134 s each on 16 vCPUs (AMD EPYC, Intel Xeon).", "rev-vdW-DF2 force constants of an adsorbate by finite differences in our DFT code, 2 runs (148 atoms): 1,275 to 1,670 s each on 16 vCPUs (AMD EPYC, Intel Xeon)."]}